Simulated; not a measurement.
{"formula": "Cs2Bi2ZnS5", "space_group": "Pnma", "property": "spin–orbit splittings at the band edges", "method": {"name": "r²SCAN with spin–orbit coupling", "program": "dft", "known_error": "In our tests on 11 semiconductors with no atom heavier than tellurium, r²SCAN's split-off energies were typically 5% under the measured ones (in Carrier and Wei, arXiv:cond-mat/0403409), while its gaps are usually too narrow, and its spin splittings have had only one test against measurement (Sakano et al., arXiv:1205.3005)."}, "notes": ["The bands, and so the gap, were made self-consistent with spin–orbit coupling, with no atom moved.", "The crystal has an inversion, which with time reversal keeps every level twofold, so no band's spins are split.", "Coordinates of k are in the reciprocal axes of the conventional cell.", "The remaining notes are on the crystal's structure and ground state.", "Without spin–orbit coupling, the gap in r²SCAN+rVV10 of a compound of Pb, Bi or Po can be far wider than the real one, as it is in PbTe and Bi₂Te₃.", "With spin–orbit coupling a gap in r²SCAN+rVV10 is usually too narrow, so it needn't be nearer the real one than the gap without."], "caution": "The crystal's structure or ground state is in some doubt; see the notes after the results.", "structure": {"cell": {"a": 15.819, "b": 4.09, "c": 18.151}, "sites": [["Cs", "4c", 0.0059, 0.25, 0.122], ["Cs", "4c", 0.4601, 0.25, 0.8807], ["Bi", "4c", 0.2512, 0.25, 0.5171], ["Bi", "4c", 0.2921, 0.25, 0.1987], ["Zn", "4c", 0.2045, 0.25, 0.8562], ["S", "4c", 0.107, 0.25, 0.7576], ["S", "4c", 0.1401, 0.25, 0.9719], ["S", "4c", 0.2155, 0.25, 0.3451], ["S", "4c", 0.3194, 0.25, 0.6496], ["S", "4c", 0.3672, 0.25, 0.0619]], "relaxed_in": "r²SCAN+rVV10", "starting_structure": "a calculated one from the Materials Project"}, "values": {"r²SCAN_gap_without_the_coupling_eV": 2.03, "r²SCAN_gap_with_the_coupling_eV": 1.4, "valence_top_at": "near k = (0, 0.17, 0)", "conduction_bottom_at": "near k = (0.33, 0, 0)", "valence_spin_splitting_meV": 0, "valence_spin_splitting_coefficient_α_eV_Å": 0, "conduction_spin_splitting_meV": 0, "conduction_spin_splitting_coefficient_α_eV_Å": 0}, "ground_state": {"method": "r²SCAN+rVV10", "program": "dft", "energy_above_hull_meV_per_atom": 0, "magnetic_order": "none"}, "notes_on_the_results": {"notes": ["Without the coupling, neither edge is a threefold level that lies clear of the other bands, so no split-off energy is given.", "The remaining notes are on the crystal's structure and ground state.", "The ground state's band edges weren't searched for again with spin–orbit coupling, so its gap with that may be too wide."]}, "run_times": {"this_property": ["r²SCAN single point (40 atoms, 8 k-points): 22 s on 4 vCPUs (AMD EPYC).", "r²SCAN single point (40 atoms, 32 k-points): 18 s on 16 vCPUs (AMD EPYC).", "r²SCAN single point with band energies, 2 runs (40 atoms, 8 k-points): 31 s (bands at 37 k-points) and 36 s (bands at 29 k-points) on 16 vCPUs (AMD EPYC).", "r²SCAN+SOC single point with band energies (40 atoms, 8 k-points, with a search for the band edges over many further k-points): 52 s on 16 vCPUs (AMD EPYC).", "Together these used 38 vCPU-minutes."]}}